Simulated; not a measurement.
{"formula": "Al2BiSb", "space_group": "I-42d", "property": "point defect", "of": {"defect": "Bi on Sb's site"}, "method": {"name": "HSE06 supercell at one k-point, with the atoms held where r²SCAN+rVV10 left them after a search in PBEsol, and corrected for its size", "program": "VASP 6.6.1, with our DFT code for the band gap and the permittivities, and pydefect 0.10.1 for the correction"}, "notes": ["Charges from +2 to −2 were calculated, in a supercell of 48 atoms whose images lie 11.7 Å apart. There, at one mean-value k-point, away from Γ, VASP relaxed twelve defect structures with PBEsol, and then, with r²SCAN+rVV10, the best at each charge that the defect held. A relaxation stops, often at its first step in the second functional, once it is predicted to gain under 4 meV more in the first or 8 meV in the second, and that gain is counted. One that runs out of steps may have up to 50 meV left. The size correction (after Kumagai and Oba) uses a static permittivity of 13.4.", "An electron that might trap itself beside it wasn't sought. Only the nearest neighbours are listed, so longer bonds may be left out.", "The remaining notes are on the crystal's structure and ground state.", "The ground state's two gaps alone don't show whether spin–orbit coupling has inverted the bands.", "Without spin–orbit coupling, the gap in r²SCAN+rVV10 of a compound of Pb, Bi or Po can be far wider than the real one, as it is in PbTe and Bi₂Te₃.", "With spin–orbit coupling a gap in r²SCAN+rVV10 is usually too narrow, unless the bands are inverted, so it needn't be nearer the real one than the gap without."], "values": {"host_band_gap_eV": 1.26, "stable_charges": [0], "transition_levels": []}, "structure": {"cell": {"a": 6.247, "c": 12.489}, "sites": [["Al", "8d", 0.2591, 0.25, 0.125], ["Bi", "4a", 0, 0, 0], ["Sb", "4b", 0, 0, 0.5]], "relaxed_in": "r²SCAN+rVV10", "starting_structure": "a calculated one from the Alexandria database"}, "ground_state": {"method": "r²SCAN+rVV10", "program": "our DFT code", "energy_above_hull_meV_per_atom": 14, "magnetic_order": "none"}, "notes_on_the_results": {"notes": ["VASP then ran HSE06 on one of the defect's structures and on the perfect cell, with the atoms held. Those are the states that were stable in r²SCAN or might become so, and the hybrid hasn't tested any other charge. The valence-band top is the perfect cell's highest level, moved by r²SCAN's step from its k-point to the true top, and the gap of 1.3 eV is HSE06's by our DFT code. These values leave out spin–orbit coupling, which narrows the ground state's gap by 0.39 eV.", "The defect is neutral at every Fermi level, with no level found in the gap. No positive state was found to be stable in the gap. No negative state was found to be stable in the gap.", "Counting from the valence-band top, the study from r²SCAN+rVV10's energies, in the same gap, has no level in the gap.", "At a charge of 0, it has 4 Al at 2.73 Å, where Sb had 4 Al at 2.67 Å."], "on_the_method": {"known_error": "This sort of defect wasn't checked systematically, but donors' levels deeper than 0.1 eV were 0.3 eV from measured ones on average, and anion vacancies' 0.5 eV."}}, "run_times": {"this_property": ["Our DFT code, r²SCAN single point, 2 runs (8 atoms): 5 s (36 k-points) and 8 s (147 k-points) on 4 vCPUs (AMD EPYC).", "Our DFT code, r²SCAN single point with band energies, 2 runs (8 atoms, 36 k-points): 6 s (bands at 14 k-points) and 10 s (bands at 49 k-points) on 4 vCPUs (AMD EPYC).", "Our DFT code, HSE06 single point with band energies (8 atoms, 75 k-points, bands at 3 k-points): 60 s on 16 vCPUs (AMD EPYC).", "Our DFT code, r²SCAN single point with band energies (8 atoms, 75 k-points, bands at 4 k-points): 6 s on 4 vCPUs (AMD EPYC).", "Our DFT code, r²SCAN DFPT Γ-point phonons, permittivity and Born charges with their ground state (8 atoms, 5×5×5 k-mesh, 9×9×9 k-mesh for the density and further k-points of its own for the field's response): 75 s on 16 vCPUs (AMD EPYC).", "pydefect, finite-size charge corrections, 10 runs: 2 to 3 s each on 4 vCPUs (Intel Xeon), summing to 23 s.", "Its runs, timed or not, include those on the perfect crystal, and the semilocal search for the defect's structures."]}}